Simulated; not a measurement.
{"formula": "Ni", "space_group": "P6_3/mmc", "property": "plasma frequency and Fermi velocity", "method": {"name": "r²SCAN", "program": "The DFT code and BoltzTraP2 26.3.1", "known_error": "In our tests on 28 metals, its plasma frequencies missed the measured ones by 13% in the median and were mostly too high, most of all in the magnets Fe and FeSn, at 1.7 and 2.6 times the measured."}, "notes": ["BoltzTraP2 interpolated the bands from 375 irreducible k-points. The sums over the Fermi surface are at 300 K, without spin–orbit coupling. The plasma frequency is Drude's, unscreened. All electrons are taken to have one mean free path λ, which isn't calculated. Correlations that make electrons heavier are left out.", "These are the figures of the magnetic order that is given, and can change much with that order.", "The remaining notes are on the crystal's structure and ground state.", "A crystal with this formula and space group has been made, but this one began from another, predicted structure, and needn't have the same arrangement of atoms.", "r²SCAN can give a metal moments that are too large, or that the real one lacks, and can choose the wrong order."], "caution": "The crystal's structure or ground state is in some doubt; see the notes after the results.", "structure": {"cell": {"a": 2.458, "c": 8.069}, "sites": [["Ni", "2a", 0, 0, 0], ["Ni", "2c", "1/3", "2/3", 0.25]], "relaxed_in": "r²SCAN", "starting_structure": "a calculated one from the Alexandria database"}, "values": {"plasma_frequency_eV": 6.82, "rms_fermi_velocity_1e5_m_per_s": 3.75, "resistivity_times_mean_free_path_1e-16_ohm_m2": 5.51, "lowest_plasma_frequency_eV": 6.43, "highest_plasma_frequency_eV": 7.0, "resistivity_times_mean_free_path_along_best_axis_1e-16_ohm_m2": 5.26, "resistivity_times_mean_free_path_along_worst_axis_1e-16_ohm_m2": 6.08, "spin_polarisation_of_current_percent": 40}, "measured": ["Measured on Ni (Fm-3m): plasma energy 4.88 eV (Drude fit by eye to infrared optical constants).", "Measured on Ni (Fm-3m): plasma energy 4.9 eV.", "Measured on Ni (Fm-3m): product of resistivity and mean free path 18.3 10⁻¹⁶ Ω m² (film, 295 K, by Fuchs' model, Fuchs-Sondheimer fit of resistivity against thickness)."], "ground_state": {"method": "r²SCAN", "program": "dft", "energy_above_hull_meV_per_atom": 17, "magnetic_order": "ferromagnetic"}, "notes_on_the_results": {"notes": ["The plasma frequency is 7.00 eV in the ab plane and 6.43 along c, with a root mean square of 6.82.", "The resistivity times λ is 5.26 × 10⁻¹⁶ Ω m² in the ab plane and 6.08 along c, with a harmonic mean of 5.51.", "The mean plasma frequency is 5.71 eV for the majority spin and 3.73 eV for the minority spin, which add in squares. In these sums the two spins have 0.15 and 1.19 states per eV and atom, with root-mean-square velocities of 9.46 and 2.17 × 10⁵ m/s. With one relaxation time, the current's spin polarisation is 40%, in favour of the majority spin.", "The remaining notes are on the crystal's structure and ground state.", "Another structure of this formula, a measured one (COD 9013024) in space group Fm-3m, lies 17 meV per atom below the crystal."]}, "run_times": {"this_property": ["r²SCAN single point with band energies (4 atoms, 6,561 k-points, bands at 160 k-points, spin-polarised): 31 s on 4 vCPUs (AMD EPYC).", "r²SCAN single point with band energies, 2 runs (4 atoms, 6,561 k-points, spin-polarised): 14 s (bands at 375 k-points) and 14 s (bands at 320 k-points) on 16 vCPUs (AMD EPYC).", "BoltzTraP2, band interpolation and Boltzmann transport, 2 runs (4 atoms, 15 bands): 27 s (160 irreducible k-points) and 30 s (375 irreducible k-points) on 4 vCPUs (AMD EPYC).", "Together these used 13 vCPU-minutes."]}}